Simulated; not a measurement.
{"title": "H₂O breaking the Ge–Ge dimer bond of (*Ge)₂(*GeH)GeCl, on Ge(100)-(2×1), with one H on each dimer atom", "sort": "cleavage of a dimer bond", "process": "chemical etching, by neutral molecules or atoms in a vacuum, with no ions, light or solvent", "equation": "(*Ge)₂(*GeH)GeCl + H₂O(g) → (*Ge)₂GeCl(OH) + *GeH₂", "notation": "A star marks an atom that is bound to the rest of the solid, a dot a dangling bond, and (g) one molecule or atom in the gas.", "surface": "Ge(100)-(2×1), with one H on each dimer atom. On the reacting Ge atom, Cl took the place of H.", "molecules": ["H₂O, water"], "series": [{"series": "A molecule breaks one of a surface atom's bonds (the proton's relay: none; the surface: Ge(100)-(2×1), with one H on each dimer atom; the site: 1; the bond: to *GeH (a dimer bond); the atom's end groups: Cl; the atom's bonds to the solid: 3)", "what_changes": "the etchant", "here": "H₂O"}, {"series": "A molecule breaks one of a surface atom's bonds (the etchant: H₂O; the proton's relay: none; the surface: Ge(100)-(2×1), with one H on each dimer atom; the site: 1; the bond: to *GeH (a dimer bond); the atom's bonds to the solid: 3)", "what_changes": "the atom's end groups", "here": "Cl"}, {"series": "A molecule breaks one of a surface atom's bonds (the etchant: H₂O; the proton's relay: none; the atom's end groups: Cl; the atom's bonds to the solid: 3; the kind of bond: one to the solid)", "what_changes": "the surface and its site, and where an atom has unlike bonds the one that breaks", "here": "Ge(100)-(2×1), with one H on each dimer atom; site 1; (*Ge)₂(*GeH)GeCl; bond to *GeH (a dimer bond)"}], "method": {"slab": "The slab was cut from the bulk crystal, with 7 atomic layers and an H-capped back. The lowest 2 layers and their H are held. For this record DFT relaxed all but the 32 held atoms of the slab's 80 (Ge₅₆H₂₃Cl), in a periodic cell of 11.31 by 11.31 Å at 90° (1.28 nm²) that is 27.5 Å high. The cell's sides and the held atoms' places were set beforehand, with our DFT code, another plane-wave PAW code.", "dft": "Plane-wave PAW DFT in VASP 6.6.1, with a cutoff of 500 eV, a 2×2 mesh of k-points shifted from Γ by 0.5 and 0.5 of a step, Gaussian smearing of 0.01 eV and a dipole correction. Each gas is one molecule in a box, at the same cutoff. The PAW datasets are VASP's Cl_h, Ge_GW, Ge_d, H_GW and O_GW_new, whose projectors are applied in real space on slabs. Of an element's two, the one with the d shell as valence is for its atoms in the bonds that the search named, those that leave, those bound to N, O or F before the step, and a gas's. Structures were converged on r²SCAN+rVV10's own forces, to 0.045 eV/Å unless a doubt says otherwise, by our optimiser, in which a learned potential only chooses the next point. A few later relaxations took BFGS steps instead. Each energy is then a single point from a fresh start, with its total moment held at a whole number. Where a closed shell on a slab had orbitals that polarise easily, or a narrow gap, a start with opposed moments was tried too, and a triplet if that won, if the gap was narrow or, in r²SCAN+rVV10, if one atom had filled and empty levels close together. A molecule with a small gap was tried at other total moments. Other methods began from r²SCAN+rVV10's moments, and on a slab kept an open shell's total. The lowest state is given, and that search can miss a lower one. The values in HSE06-D3(BJ), rev-vdW-DF2 and RPBE are such single points on r²SCAN+rVV10's structures, and not those methods' own minima or saddles. RPBE has no dispersion term, so can put a state that dispersion binds, as it does a large adsorbed molecule, far too high. Short launches in RPBE start each run, seed its spins, and print the charges of r²SCAN+rVV10's orbitals, which they then hold still. Their energies and forces, of which VASP can warn, aren't used. HSE06's exact exchange is on VASP's coarser grid (PRECFOCK = Fast), which by an estimate puts about 1% of such cases off by 0.02 to 0.05 eV, or over 10% of a small value.", "search": "Paths were searched with the potential PET-MAD (PET-MAD-S 1.6, learned from r²SCAN without spin), with D3(BJ) added. From 1 choice of reacting atoms it relaxed 97 poses with the bonds half made, tried to climb from 3 of them to saddles, and drove the bonds from 10 other starts, and found 13 paths, repeats included. 2 of the lowest paths were then tried in DFT. The record gives one that runs downhill from the gas if there is one, and otherwise the lowest, preferring those without side reactions. Each saddle has a negative curvature in DFT, and was followed down on both sides. A lower path, or another reaction altogether, may exist. Any barrier between the gas and the path's start wasn't searched for in DFT. Beside those counts, a second search from 23 new starts, with another learned potential, offered DFT one further path. The lowest product was also sought by a second search, from new starts. DFT also relaxed an adsorbed form that was built from a like step's. That gave the adsorbed complex.", "clusters": "A value “on a cluster” is the slab's in HSE06-D3(BJ), plus the named method's less HSE06-D3(BJ)'s on H15ClGe9O, which is cut from each structure around the reacting atoms, with H on its 12 cut bonds. A gas is its own cluster. Those runs are PySCF's, all-electron and scalar-relativistic (X2C), with density fitting and no counterpoise correction. The functionals are in x2c-TZVPPall with added diffuse functions, and the VV10 and rVV10 terms are evaluated on densities that were converged without them. Whatever the cluster leaves out, such as most of a molecule's binding by dispersion, stays the hybrid's. In six steps of deposition, ωB97M-V's values on a cluster lay a mean 0.07 eV (6%) from its values on the whole slab in our DFT code, mostly binding more, and 0.19 eV (25%) for one adsorption.", "zero_point_terms": "They are harmonic, from the vibrations of 11 atoms at and around the reacting bonds, with all the others held. DFT's are from central differences of 0.03 Å, which soften the turning of an X–H, so that a free H₂'s or HF's reads up to about 200i cm⁻¹. "}, "known_errors": ["Where 17 saddles from the same search were set against experiments, mostly for small molecules on silicon and metals, r²SCAN+rVV10's energy from the gas was off by 0.38 eV on average (70% of their mean size), and too low in 16. Against seven measured activation energies of eliminations from silanes, halodisilanes and germanes in the gas, r²SCAN+rVV10 with zero-point terms was off by 0.18 eV on average (8%), and missed our mark on the changes between like reactions (0.28 eV off, or about 100% of their mean size). On those molecules ωB97M-V (7%) and CCSD(T) (5%) met our marks. The highest step of one atom's removal didn't predict the measured activation energies of eight whole etches of Si and SiO₂, and missed our mark. Three of those, all by halogens or their atoms, had a stage for which no path to a stable product was found, and the other five were off by 0.8 eV on average (about 80%). These checks, and any counts of repeated searches, are from calculations in our DFT code, another code. The quickest 26 of 28 steps that were searched afresh in both codes had the same sort of outcome, though in one a search found only a part of the path. Their r²SCAN+rVV10 barriers and other energies differed by a mean 0.018 eV (under 2%), and by at most 0.05 eV but for two reaction energies (0.13 and 0.28 eV), whose searches probably found different products. The other 2 weren't compared.", "In a random 44 steps with a whole barrier, a harder search from another seed moved that by a mean 0.04 eV (3%), and lowered no highest saddle by over 0.05 eV, but in two it found only a barrier 0.3 or 0.5 eV (5 or 48%) higher. Of eight with a partial or stray path, it lowered one by 1.05 eV (75% of those barriers' mean). Of 11 with no barrier, it gave a saddle in one. ", "Energies are electronic ones, extrapolated to no smearing, with no zero-point, thermal or entropy terms and no spin–orbit coupling. They hold for this slab and coverage, and the slab's size wasn't varied for this case."], "reacting_bonds": {"mechanism_searched": "The reacting Ge atom gains OH, and the Ge atom from which it parts gains H.", "site_and_mechanism": "directly", "bonds_to_form": ["Ge49–O81", "Ge52–H82"], "bonds_to_break": ["O81–H82", "Ge49–Ge52"]}, "outcome": "One saddle was found on the path.", "values": [{"quantity": "barrier", "definition": "The energy of the saddle less that of the adsorbed complex. The path itself starts 0.07 eV above the latter, and no barrier between those two was calculated.", "eV": {"r²SCAN+rVV10": 1.33, "HSE06-D3(BJ)": 1.38, "rev-vdW-DF2": 1.21, "RPBE": 1.41, "ωB97M-V on a cluster": null}, "agreement": "The slab's 3 methods with dispersion span 0.17 eV, or 13% of r²SCAN+rVV10's value.", "zero_point_term_to_add_eV": {"r²SCAN+rVV10": -0.01}}, {"quantity": "saddle's energy from the gas", "definition": "The energy of the saddle less that of the reactants apart. It's negative where the saddle lies below the gas's level.", "eV": {"r²SCAN+rVV10": 0.94, "HSE06-D3(BJ)": 1.04, "rev-vdW-DF2": 0.85, "RPBE": 1.44, "ωB97M-V on a cluster": 1.07}, "agreement": "The slab's 3 methods with dispersion agree on the sign, and span 0.19 eV, or 20% of r²SCAN+rVV10's value. RPBE, without dispersion, has the same sign as r²SCAN+rVV10.", "zero_point_term_to_add_eV": {"r²SCAN+rVV10": 0.04}}, {"quantity": "reverse barrier", "definition": "The energy of the saddle less that of the path's end.", "eV": {"r²SCAN+rVV10": 1.03, "HSE06-D3(BJ)": 1.01, "rev-vdW-DF2": 0.85, "RPBE": 0.89, "ωB97M-V on a cluster": 1.2}, "agreement": "The slab's 3 methods with dispersion span 0.18 eV, or 17% of r²SCAN+rVV10's value.", "zero_point_term_to_add_eV": {"r²SCAN+rVV10": 0.05}}, {"quantity": "adsorption energy", "definition": "The energy of the adsorbed complex less that of the reactants apart. It's negative where the gas binds, before it reacts. Only places near the reacting sites were searched.", "eV": {"r²SCAN+rVV10": -0.39, "HSE06-D3(BJ)": -0.34, "rev-vdW-DF2": -0.36, "RPBE": 0.03, "ωB97M-V on a cluster": null}, "agreement": "The slab's 3 methods with dispersion agree on the sign, and span 0.05 eV, or 13% of r²SCAN+rVV10's value.", "zero_point_term_to_add_eV": {"r²SCAN+rVV10": 0.05}}, {"quantity": "reaction energy"}], "rate_constants": {"about": "log₁₀ of rates in s⁻¹ over one saddle at one site, by harmonic transition-state theory. Each takes its method's energies, and r²SCAN+rVV10's quantum vibrations of the atoms that the zero-point terms cover, with those under 50 cm⁻¹ raised to that. The spread is that of the methods with dispersion. It isn't the whole error, since tunnelling, other paths, anharmonic motion and the other atoms' entropy are left out. None is given where a barrier is too low for the theory, or from a molecule that the method binds by under 3kT. They haven't been checked against measurements, and aren't rates of growth or etching.", "tables": [{"of": "From the gas over the saddle. It's for a free site and an ideal gas at 1 Torr, and holds while adsorbed molecules mostly desorb again. None is given where they would mostly fill the site.", "rates": [{"celsius": 25, "log10_per_second": {"r²SCAN+rVV10": -13.8, "HSE06-D3(BJ)": -15.4, "rev-vdW-DF2": -12.2, "RPBE": -22.2, "ωB97M-V on a cluster": -15.9}, "spread_in_decades": 3.7}, {"celsius": 250, "log10_per_second": {"r²SCAN+rVV10": -6.8, "HSE06-D3(BJ)": -7.7, "rev-vdW-DF2": -5.8, "RPBE": -11.5, "ωB97M-V on a cluster": -8.0}, "spread_in_decades": 2.2}, {"celsius": 600, "log10_per_second": {"r²SCAN+rVV10": -2.9, "HSE06-D3(BJ)": -3.4, "rev-vdW-DF2": -2.3, "RPBE": -5.8, "ωB97M-V on a cluster": -3.6}, "spread_in_decades": 1.3}]}, {"of": "From the adsorbed complex over the saddle. The molecule can desorb instead, so this doesn't rank gases by how readily they react.", "rates": [{"celsius": 25, "log10_per_second": {"r²SCAN+rVV10": -10.5, "HSE06-D3(BJ)": -11.3, "rev-vdW-DF2": -8.4, "RPBE": null}, "spread_in_decades": 2.9}, {"celsius": 250, "log10_per_second": {"r²SCAN+rVV10": -1.1, "HSE06-D3(BJ)": -1.6, "rev-vdW-DF2": 0.0, "RPBE": null}, "spread_in_decades": 1.6}, {"celsius": 600, "log10_per_second": {"r²SCAN+rVV10": 3.8, "HSE06-D3(BJ)": 3.5, "rev-vdW-DF2": 4.5, "RPBE": null}, "spread_in_decades": 1.0}]}, {"of": "Backwards from the path's end over the saddle.", "rates": [{"celsius": 25, "log10_per_second": {"r²SCAN+rVV10": -5.9, "HSE06-D3(BJ)": -5.7, "rev-vdW-DF2": -2.9, "RPBE": -3.5, "ωB97M-V on a cluster": -8.8}, "spread_in_decades": 5.9}, {"celsius": 250, "log10_per_second": {"r²SCAN+rVV10": 2.0, "HSE06-D3(BJ)": 2.1, "rev-vdW-DF2": 3.7, "RPBE": 3.3, "ωB97M-V on a cluster": 0.4}, "spread_in_decades": 3.3}, {"celsius": 600, "log10_per_second": {"r²SCAN+rVV10": 6.2, "HSE06-D3(BJ)": 6.2, "rev-vdW-DF2": 7.2, "RPBE": 7.0, "ωB97M-V on a cluster": 5.2}, "spread_in_decades": 2.0}]}]}, "notes": ["A separate search over sites and conformers found no product of this equation alone that lies more than 0.05 eV below this path's.", "ωB97M-V on a cluster gave no energy for the adsorbed complex. That calculation wasn't run."], "states": {"about": "All of these are r²SCAN+rVV10's, unless a key names another method. An atom's number is its place in the cell, and a bonded neighbour is any atom within about 1.3 times the sum of the covalent radii, which at a saddle can be a mere contact. Energies count from the surface before the step, with any arriving gas far away. An imaginary wavenumber is from DFT's curvature along a direction that the optimiser's model gave, so its size is roughly a lower limit. Stiff vibrations are the harmonic ones above 1300 cm⁻¹, of the atoms around the reacting bonds alone. A slab's gap and edges are those of the whole thin slab at its k-points, surface states and underside included, so they aren't the material's own. Those points omit Γ, so they can overstate even the slab's gap, and serve only to compare states. Where a molecule has no bound empty level, its LUMO is a state of its box. The dipole is the whole cell's, and is positive where its positive end is on top. Bader's charges are left out where their basins were doubtful, and on a slab with covalent bonds between like atoms, where their signs can mislead. Hirshfeld's are on another scale, and are usually several times smaller. ", "in_order": [{"state": "the surface before the step", "is": "a minimum", "lengths_Å": {"Ge49–Ge52": 2.51}, "stiff_vibrations_per_cm": [2065], "bonded_neighbours_Å": {"Ge49": "Cl80 2.19, Ge42 2.45, Ge41 2.45, Ge52 2.51", "Ge52": "H75 1.54, Ge45 2.45, Ge44 2.45, Ge49 2.51"}, "hirshfeld_charges_e": {"Ge49": 0.1, "Ge52": 0.06}, "gap_eV": {"r²SCAN+rVV10": 1.39, "HSE06-D3(BJ)": 1.75}, "band_edges_from_the_vacuum_eV": {"r²SCAN+rVV10": {"highest_filled": -5.23, "lowest_empty": -3.83}, "HSE06-D3(BJ)": {"highest_filled": -5.42, "lowest_empty": -3.67}}, "dipole_e_Å": -0.24}, {"state": "the arriving gas", "is": "a molecule of H₂O", "lengths_Å": {"O81–H82": 0.96}, "stiff_vibrations_per_cm": [1629, 3778, 3882], "bonded_neighbours_Å": {"O81": "H82 0.96, H83 0.96", "H82": "O81 0.96"}, "hirshfeld_charges_e": {"O81": -0.31, "H82": 0.15}, "homo_lumo_gap_eV": {"r²SCAN+rVV10": 7.19, "HSE06-D3(BJ)": 7.95}}, {"state": "the adsorbed complex", "is": "a minimum off the path, the lowest that was found with the gas whole, which may lie at another site", "energy_eV": -0.39, "lengths_Å": {"O81–H82": 0.96, "H83–Cl80": 2.27, "O81–Ge46": 3.16}, "stiff_vibrations_per_cm": [1625, 2061, 3623, 3815], "bonded_neighbours_Å": {"Ge46": "Ge54 2.44, Ge53 2.44, Ge38 2.45, Ge33 2.48", "Cl80": "Ge49 2.23", "O81": "H82 0.96, H83 0.97", "H82": "O81 0.96", "H83": "O81 0.97"}, "hirshfeld_charges_e": {"Ge46": 0.02, "Cl80": -0.14, "O81": -0.27, "H82": 0.15, "H83": 0.1}, "gap_eV": {"r²SCAN+rVV10": 1.39, "HSE06-D3(BJ)": 1.75}, "dipole_e_Å": -0.08}, {"state": "the path's start", "is": "a minimum", "energy_eV": -0.32, "lengths_Å": {"Ge49–O81": 3.6, "Ge52–H82": 3.35, "O81–H82": 0.96, "Ge49–Ge52": 2.51}}, {"state": "the saddle", "is": "a saddle", "energy_eV": 0.94, "lengths_Å": {"Ge49–O81": 2.08, "Ge52–H82": 2.23, "O81–H82": 1.01, "Ge49–Ge52": 3.28}, "angles_deg": {"H82–O81–Ge49": 98, "Ge52–Ge49–O81": 66, "O81–H82–Ge52": 144, "Ge49–Ge52–H82": 48}, "stiff_vibrations_per_cm": [1443, 1950, 2908, 3679], "bonded_neighbours_Å": {"Ge49": "O81 2.08, Cl80 2.24, Ge41 2.44, Ge42 2.46", "Ge52": "H75 1.56, Ge45 2.43, Ge44 2.44", "O81": "H83 0.97, H82 1.01, Ge49 2.08", "H82": "O81 1.01"}, "hirshfeld_charges_e": {"Ge49": 0.22, "Ge52": -0.04, "O81": -0.17, "H82": 0.1}, "gap_eV": {"r²SCAN+rVV10": 1.36, "HSE06-D3(BJ)": 1.74}, "dipole_e_Å": 0.16}, {"state": "the path's end", "is": "a minimum", "energy_eV": -0.08, "lengths_Å": {"Ge49–O81": 1.8, "Ge52–H82": 1.53, "O81–H82": 2.53, "Ge49–Ge52": 4.31}, "stiff_vibrations_per_cm": [2029, 2123, 3777], "bonded_neighbours_Å": {"Ge49": "O81 1.80, Cl80 2.19, Ge41 2.43, Ge42 2.44", "Ge52": "H82 1.53, H75 1.55, Ge45 2.44, Ge44 2.44", "O81": "H83 0.96, Ge49 1.80", "H82": "Ge52 1.53"}, "hirshfeld_charges_e": {"Ge49": 0.25, "Ge52": 0.12, "O81": -0.29, "H82": -0.06}, "gap_eV": {"r²SCAN+rVV10": 1.48, "HSE06-D3(BJ)": 1.85}, "dipole_e_Å": -0.08}]}, "structures": {"about": "Positions in Å of the reacting groups and the atoms that hold them, with the vacuum along +z. The minima and saddles are r²SCAN+rVV10's. The slab is periodic in its plane, so two bonded atoms may be printed a cell apart.", "the path's start": "Ge41 4.29 4.14 14.04; Ge42 7.17 7.02 13.99; Ge44 6.98 1.48 14.05; Ge45 9.83 4.33 14.02; Ge49 6.21 5.13 15.20; Ge52 7.98 3.35 15.29; H75 8.37 3.04 16.75; Cl80 5.69 5.82 17.25; O81 5.60 2.64 17.73; H82 6.45 2.40 18.12; H83 5.55 3.60 17.84", "the saddle": "Ge41 4.23 4.10 13.99; Ge42 7.23 7.04 13.99; Ge44 7.05 1.52 14.05; Ge45 9.82 4.27 14.04; Ge49 5.78 5.50 15.25; Ge52 8.13 3.22 15.44; H75 8.98 2.36 16.42; Cl80 4.54 7.01 16.34; O81 6.06 4.75 17.17; H82 6.91 4.25 17.00; H83 6.19 5.47 17.81", "the path's end": "Ge41 4.22 4.16 13.98; Ge42 7.15 7.07 14.00; Ge44 7.02 1.46 14.06; Ge45 9.86 4.29 14.05; Ge49 5.71 5.57 15.27; Ge52 8.78 2.54 15.36; H75 9.88 1.45 15.33; Cl80 4.64 6.78 16.76; O81 6.65 4.43 16.28; H82 8.53 2.82 16.84; H83 7.00 4.85 17.07"}, "run_times": ["search for the step's paths with the learned potential PET-MAD and D3(BJ) (83 atoms): 1,200 s on 16 vCPUs (Intel Xeon).", "starts for a second search with the learned potential PET-MAD and D3(BJ) (83 atoms): 200 s on 8 vCPUs (Intel Xeon).", "searches for saddles and their ends with a learned potential, and not DFT (83 atoms): 52 s on one shared H100.", "single points on a second search's paths with the learned potential PET-MAD and D3(BJ) (83 atoms): 26 s on 4 vCPUs (Intel Xeon).", "search for the lowest product with the learned potential PET-MAD and D3(BJ) (83 atoms): 189 s on 16 vCPUs (AMD EPYC).", "first guesses at the step's saddles with the learned potential PET-MAD and D3(BJ) (83 atoms): 252 s on 16 vCPUs (Intel Xeon).", "relaxations with a learned potential, and not DFT (83 atoms): 40 s on one shared H100.", "checks of the proposed structures with the learned potential PET-MAD and D3(BJ) (83 atoms): 21 s on 8 vCPUs (AMD EPYC).", "single points of a molecule or a capped cluster in HSE06-D3(BJ), ωB97M-V, r²SCAN+rVV10, in a triple-zeta basis, in PySCF (23 atoms): 377 s on 16 vCPUs (Intel Xeon).", "single points of a molecule or a capped cluster in HSE06-D3(BJ), ωB97M-V, r²SCAN+rVV10, in a triple-zeta basis, in PySCF (3 atoms): 12 s on 8 vCPUs (AMD EPYC).", "single points of a molecule or a capped cluster in HSE06-D3(BJ), ωB97M-V, r²SCAN+rVV10, in a triple-zeta basis, in PySCF, 2 runs (26 atoms): 290 to 402 s each on 32 vCPUs (Intel Xeon)."]}